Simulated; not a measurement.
{"formula": "NiPdPtZn", "space_group": "I-4m2", "property": "magnetic ground state among collinear orders", "method": {"name": "r²SCAN", "program": "dft", "known_error": "On metals of V to Ni other than oxides and halides in our tests, it told rightly whether a magnet has a net moment or is an antiferromagnet in 82 of 96, made strong magnets' net moments 14% too large on average, and gave moments to 13 of 22 that have no magnetic order. Its competing phases and elements may have used any of our builds. Put on one zero, their energies agreed within 0.13 meV per atom in nine of ten, but about one magnetic run in fifty ended in another state."}, "notes": ["The moments are spins alone, and a site's is that within a sphere whose radius is about 0.4 of its atom's shortest bond.", "The values with spin–orbit coupling rest on a further run, with no atom moved and the spins started along c. All the others leave it out.", "Moments that are too large can reverse the polarisation's sign, as they do in iron.", "In our tests r²SCAN made most magnetic metals' net moments too large, a few by over half. A weak moment can be several times too large, and even a large one may not be real."], "caution": "Some of these results are doubtful; see the notes after them.", "values": {"magnetic_order": "ferromagnetic", "kind_of_order_is_decided_in_this_method": false, "net_moment_μB_per_formula_unit": 1.3, "magnetisation_T": 0.28, "site_moments_μB": {"Ni": 1.0, "Pd": 0.18, "Pt": 0.21}, "spin_polarisation_at_fermi_level_percent": -69, "with_spin_orbit": {"sizes_of_spin_moments_μB": {"Ni": 0.97, "Pd": 0.17, "Pt": 0.21}, "net_spin_moment_μB_per_formula_unit": 1.26}, "without_it_on_the_same_k_points": {"sizes_of_spin_moments_μB": {"Ni": 0.99, "Pd": 0.18, "Pt": 0.21}, "net_spin_moment_μB_per_formula_unit": 1.28}, "list_of_orders_from_another_structure_or_filling": [{"order": "spins opposed in 2/3 of the Ni–Ni pairs at 4.24 Å and 1/3 at 6.00 Å", "energy_meV_per_magnetic_atom": -0.7}, {"order": "parallel spins", "energy_meV_per_magnetic_atom": 0}, {"order": "spins opposed in half of the Ni–Ni pairs at 4.24 Å and all at 6.00 Å", "energy_meV_per_magnetic_atom": 8.2}, {"order": "spins opposed in 2/3 of the Ni–Ni pairs at 4.24 Å and none at 6.00 Å", "energy_meV_per_magnetic_atom": 16.3}]}, "structure": {"cell": {"a": 3.955, "c": 6.925}, "sites": [["Ni", "2a", 0, 0, 0], ["Pd", "2c", 0, 0.5, 0.25], ["Pt", "2d", 0, 0.5, 0.75], ["Zn", "2b", 0, 0, 0.5]], "relaxed_in": "r²SCAN", "starting_structure": "a calculated one from the Alexandria database"}, "ground_state": {"method": "r²SCAN", "program": "dft", "energy_above_hull_meV_per_atom": 41}, "notes_on_the_results": {"notes": ["Opposed spins lay about as low or lower in the rougher runs, and that order may not have been relaxed in the structure by which parallel spins then gained, so the kind of order isn't decided.", "By their coarse meshes of k-points, the list's energies can be several meV off.", "The runs in the list of orders had another structure, spin state or filling of the orbitals than the ground state, so their energies don't measure the coupling of its spins.", "The polarisation is averaged over about 0.1 eV, and is negative since it favours the minority spin.", "The crystal's relaxation began in space group F-43m with 4 atoms in the primitive cell, and didn't keep that symmetry.", "This is the lowest state found from six collinear starts. The list's distances and energies, per Ni, are from rougher runs with fewer k-points, on the structure to which parallel spins first relaxed. With the two compared states relaxed and with the full k-points, none of them lies lower. One opposed order ends in a cell of another shape, which differs from this one by a strain of up to 14%, and lies 70 meV per Ni above this state. That isn't a coupling of the spins. The list leaves out further states, from +17.3 up.", "Parallel spins gain 66 meV per Ni by a distortion that changes the crystal's symmetry, to which an opposed order led."]}}